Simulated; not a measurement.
{"formula": "YFe3Co2", "space_group": "P6/mmm", "property": "optical response and colour of a metal", "method": {"name": "r²SCAN", "program": "dft", "known_error": "In our tests on 21 metals, its reflectance near 633 nm missed the measured one by 4 percentage points in the median, but by 19 to 28 in copper, TiN and AuAl₂, and in an earlier test by 38 in VN."}, "notes": ["The spectrum is that of independent particles, without local fields or spin–orbit coupling. The free electrons' damping isn't calculated, but taken as 0.1 eV. The transitions between bands are smeared by 0.1 eV, and their lifetimes, which would smooth peaks and dips, are left out.", "A reflectance is a flat surface's at normal incidence, and the colour is that of its mirror reflection in daylight. They and ε are means over polarisations. The film is free-standing and has that mean ε, and the sunlight is AM1.5G. The sphere is far smaller than the wavelength, and a value for a range is a mean over photon energy.", "These are the figures of the magnetic order that is given, and can change much with that order. The plasma energy and colour can be far off if the moments are false.", "The lowest plasmon is taken as the first energy at which ε₁ rises through zero with an ε₂ under 2, or under 5 if that zero is sharp. The strongest peak of energy loss can lie far higher. Over 8 eV ε₁ often grazes zero, so the plasmon can be many eV wide, and another zero could have counted. Its energy hasn't been tested against measurement.", "The remaining notes are on the crystal's structure and ground state.", "r²SCAN puts the magnetic metals Cr, Fe and Co too low in energy beside many of their compounds, so one that has been made can seem unstable, most of all where that element is among its competing phases.", "r²SCAN can give a metal moments that are too large, or that the real one lacks, and can choose the wrong order."], "structure": {"cell": {"a": 5.058, "c": 3.93}, "sites": [["Y", "1a", 0, 0, 0], ["Fe", "3g", 0.5, 0, 0.5], ["Co", "2c", "1/3", "2/3", 0]], "relaxed_in": "r²SCAN", "starting_structure": "a calculated one from the Alexandria database"}, "values": {"unscreened_plasma_energy_of_free_electrons_eV": 4.52, "least_unscreened_plasma_energy_over_polarisations_eV": 4.2, "polarisation_of_plasmon_and_onset": "along c", "lowest_plasmon_eV": 8.26, "interband_onset_eV": null, "reflectance_percent": {"450 nm": 57, "550 nm": 56, "633 nm": 56, "650 nm": 57}, "permittivity_at_633_nm": {"ε1": -1.4, "ε2": 21}, "interband_ε2": {"0.5 eV": 63, "0.75 eV": 50, "1 eV": 34, "1.25 eV": 27, "1.5 eV": 23, "2 eV": 21, "3 eV": 16, "5 eV": 6.9}, "plasmonic_quality_−ε1/ε2_at_633_nm": 0.07, "colour_CIELAB": {"L*": 80, "a*": 0, "b*": 0, "C*": 0}, "sunlight_absorbed_by_an_opaque_piece_percent": 39, "daylight_through_a_10_nm_film_percent": 21, "width_of_hyperbolic_range_eV": 0.0, "absorption_of_a_small_sphere_in_water_um2_per_um3": {"400 to 700 nm": 14, "700 to 1350 nm": 5.3}, "mean_interband_ε2_from_800_to_2500_nm": 38}, "ground_state": {"method": "r²SCAN", "program": "dft", "energy_above_hull_meV_per_atom": 70, "magnetic_order": "ferromagnetic"}, "notes_on_the_results": {"notes": ["The free electrons' plasma energy is 4.52 eV (4.2 across c and 5.1 along c). The plasmon is given for light polarised along c, where the crystal conducts best. That polarisation's ε₁ first rises through zero at 1.62 eV, but with an ε₂ of 16 that is too damped to count as a plasmon. The lowest zero that is sharp, or has little loss, is the plasmon at 8.26 eV.", "For light polarised along c, the ε₂ of the transitions between bands is already over 1 at 0.3 eV, the lowest energy that is looked at, so no onset is given. A clear window, in which it stays under 1 just above the plasmon, is looked for only where the plasmon lies under 5 eV.", "At 633 nm, by axis, ε is −3.7 + 21i across c and 3.0 + 22i along c. Depending on the polarisation, it reflects 58% across c and 53% along c, a contrast of 5 points.", "The absorption of a small sphere of it in water has no strong, clear peak between 0.5 and 5 eV, but rises to 75 μm² per μm³ by 5 eV. The sphere's plasmon needs ε₁ near −3.5 and a small ε₂.", "From 1.62 eV to 2.08 eV, ε₁ is negative for one polarisation and positive for another. But to count as hyperbolic it has to be larger in size than ε₂ in both, and no such range is 0.05 eV wide. Within that stretch it comes nearest at 1.96 eV, where ε is −3.7 + 21i across c and 3.0 + 22i along c."]}, "run_times": {"this_property": ["r²SCAN single point with independent-particle optics (6 atoms, 1,300 k-points, 111 bands, k·p interpolation between the k-points, spin-polarised): 2.9 min on 4 vCPUs (Intel Xeon)."]}}